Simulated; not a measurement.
{"formula": "Ti2Ta4C3P3", "space_group": "C2/c", "property": "Bader charges", "method": {"name": "r²SCAN, with Bader's analysis of the density", "program": "our DFT code", "known_error": "In our tests on over 100 crystals, our DFT code's and VASP's mean charges of an element differed by 0.01 e in the median, and by about 0.3 e at most, in perchlorates, where our DFT code's match a calculation with all the electrons."}, "notes": ["A Bader charge is not an oxidation state: in a salt it's usually smaller, and in an alloy it also counts how the atoms share the space.", "Our own script averages the atoms' charges, and gives any maximum of the density on a bond between two like atoms of a non-metal or metalloid to those atoms.", "Electrons between the atoms, as in an electride, count as an atom's unless the density has a maximum there.", "The values leave out spin–orbit coupling."], "values": {"mean_charges_e": {"Ti": 1.59, "Ta": 1.71, "C": -1.98, "P": -1.36}, "mean_basin_volumes_Å3": {"Ti": 8.7, "Ta": 12.0, "C": 12.2, "P": 18.6}}, "structure": {"cell": {"a": 9.768, "b": 5.645, "c": 11.891, "beta": 105.9}, "sites": [["Ti", "8f", 0.0485, 0.0821, 0.8995], ["Ta", "8f", 0.1167, 0.4139, 0.1006], ["Ta", "8f", 0.2179, 0.4178, 0.3994], ["C", "4c", 0.25, 0.25, 0], ["C", "8f", 0.0823, 0.247, 0.5], ["P", "4e", 0, 0.5916, 0.25], ["P", "8f", 0.1624, 0.0791, 0.2501]], "relaxed_in": "r²SCAN", "starting_structure": "a calculated one from the Open Quantum Materials Database"}, "ground_state": {"method": "r²SCAN", "program": "our DFT code", "energy_above_hull_meV_per_atom": 0, "magnetic_order": "none"}, "run_times": {"this_property": ["Our DFT code, r²SCAN single point with Bader charges (24 atoms, 288 k-points): 16 s on 16 vCPUs (AMD EPYC)."]}}